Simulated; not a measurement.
{"material": "amorphous Ge₄₄Te₅₆", "family": "infrared chalcogenide glasses", "design": {"base": "Ge", "second": "Te", "second_percent": 56, "third": null, "third_percent": 0, "fourth": null, "fourth_percent": 0}, "nominal_atomic_percent": {"Ge": 44.0, "Te": 56.0}, "method": "One cell of this glass, which learned potentials quenched from the melt and DFT then relaxed. One cell's values scatter about the glass's. The melts were cooled under a load, which was chosen to bring six trial glasses near their measured densities. So fast a quench leaves more disorder than a real glass has, and the composition may really crystallise or unmix. The cells were relaxed in r²SCAN+rVV10 at one k-point, without spin, first by VASP and then more tightly by our DFT code, which moved this cell's atoms by up to 0.18 Å. The density, the neighbours, the spectrum and HSE06's levels are our DFT code's, of the cells as it left them. The moduli, the formation energy and any dielectric constant are VASP's, of the cells as VASP had left them. A cell counts as relaxed if no force is over 0.15 eV/Å. A learned potential proposes how the ions follow a strain or a field, and directions in which it slides are pinned. That can leave one cell's modulus a fifth too high. The moduli are Voigt's averages, an upper bound. Neighbours are counted within 0.4 Å of the sum of their covalent radii but not across four-membered rings, and their means are over the atoms. The mean bond length averages each kind of bond's median. The formation energy is from the elements' crystals and molecules, whose runs had their own cutoff and k-meshes, with no correction. The electrons' responses are plain r²SCAN's. The spectrum is our DFT code's, of independent electrons on a 2×2×2 mesh, with the empty bands raised by HSE06's shift. Tauc's line is fitted where α is 100,000 to 400,000 per cm. The index is at 1550 nm, from that spectrum alone. The index leaves out the defects' absorption, below the Tauc gap or under 0.25 eV in r²SCAN. A nearly gapless cell's index can be a fifth from the others'. In plain r²SCAN this cell's gap is 0.33 eV at Γ, but 0.12 eV on the spectrum's mesh, so a gap at Γ overstates its band gap.", "check_against_measurements": {"summary": "Against measurements on chalcogenide films and glasses, this method's mean error, and its root-mean-square error in a change, were: density 3% low and 4% (32 cases, and 1 with no value); Young's modulus 14% low and 20% (32 cases); index 7% high and 11% (18 cases); dielectric constant κ 4% high and 24% (8 cases, and 2 with no value); Tauc gap 22% low and 29% (27 cases). Over amorphous materials of all sorts, they were 1% high and 2% for 50 bond lengths, and 1% high and 13% for 53 coordination numbers. Between like materials the Tauc gap did no better than predicting no change. There were too few cases to judge dielectric constant κ. No formation energy or thermal conductivity was compared. The check didn't have our DFT code's relaxation, spectra and levels, so the errors with those are untested.", "properties": {"density": {"bar": "met", "least_change_taken_as_resolved": "10%"}, "Young's modulus": {"bar": "missed, with an error in a change of 20%, against a bar of 13% and 44% for predicting no change", "least_change_taken_as_resolved": "22%"}, "refractive index": {"bar": "missed, with an error in a change of 11%, against a bar of 3.5% and 22% for predicting no change", "least_change_taken_as_resolved": "13%"}, "mean bond length": {"bar": "missed, with an error in a change of 2.7% among films, against a bar of 2% and 22% for predicting no change", "least_change_taken_as_resolved": "4%"}, "mean coordination number": {"bar": "missed, with an error in a change of 13% (15% among films), against a bar of 10% and 69% for predicting no change", "least_change_taken_as_resolved": "17%"}}, "failed": {"Tauc gap, between like materials": "an error in a change of 29%, against a bar of 9% and 24% for predicting no change"}}, "atoms_in_the_cell": {"Ge": 44, "Te": 56}, "density_g_per_cm3": 5.519, "youngs_modulus_gpa": null, "mean_coordination": 3.0, "mean_bond_length_angstrom": 2.701, "formation_energy_ev_per_atom": 0.06, "refractive_index": null, "tauc_gap_ev": 0.351, "bulk_modulus_gpa": null, "shear_modulus_gpa": null, "hse06_gap_between_levels_at_gamma_ev": 0.513, "failures": ["It gave no response to a field. As VASP had left it, its gap in r²SCAN is under 0.25 eV on the spectrum's finer mesh, which is too narrow for a finite field, and its response is left out."], "structure_from_the_learned_potential": {"cubic_cell_side_angstrom": 14.564, "positions_angstrom": {"Ge": [[6.45, 12.708, 13.988], [9.376, 3.251, 1.829], [6.389, 0.777, 2.968], [8.151, 11.233, 10.781], [3.985, 11.367, 11.051], [1.225, 8.17, 10.672], [6.552, 14.554, 6.592], [0.074, 7.083, 3.303], [3.68, 12.85, 7.599], [11.819, 9.191, 1.535], [2.426, 1.653, 14.373], [10.049, 7.463, 1.232], [3.354, 5.47, 13.091], [13.803, 14.099, 3.9], [6.255, 2.879, 13.984], [13.711, 9.777, 7.903], [2.651, 10.538, 7.526], [13.19, 1.395, 11.405], [7.483, 6.102, 13.397], [14.486, 13.769, 7.731], [5.855, 7.943, 6.283], [1.138, 8.016, 1.253], [10.056, 0.387, 4.987], [14.289, 14.394, 0.254], [0.676, 9.936, 5.828], [6.193, 4.566, 10.361], [3.974, 3.053, 13.009], [8.559, 11.16, 0.257], [1.64, 4.772, 5.199], [10.696, 13.397, 12.945], [13.617, 8.267, 14.517], [12.514, 1.769, 7.459], [10.897, 7.168, 9.188], [13.112, 1.957, 0.627], [4.476, 9.5, 2.676], [5.503, 4.336, 5.317], [9.135, 5.388, 5.439], [0.186, 11.455, 12.322], [9.837, 13.898, 9.229], [7.694, 5.371, 8.409], [10.159, 11.979, 7.678], [7.939, 8.683, 7.416], [2.937, 1.755, 6.464], [2.893, 12.359, 0.256]], "Te": [[11.765, 4.361, 6.717], [11.526, 2.37, 13.168], [2.508, 10.162, 13.052], [13.871, 4.636, 4.027], [8.295, 13.98, 11.378], [5.875, 13.216, 8.909], [10.255, 4.427, 9.173], [13.431, 9.083, 12.061], [4.033, 9.142, 9.227], [3.353, 6.608, 0.913], [0.662, 11.41, 9.336], [9.127, 1.151, 7.545], [10.38, 6.489, 13.421], [8.141, 7.776, 9.869], [7.993, 3.644, 12.131], [12.788, 8.819, 3.933], [12.196, 13.607, 10.592], [10.522, 5.568, 3.034], [6.147, 10.384, 12.379], [12.957, 5.754, 14.311], [0.925, 12.602, 5.479], [5.138, 12.083, 1.753], [7.705, 8.621, 0.927], [5.574, 2.471, 7.302], [2.125, 7.313, 4.909], [1.282, 5.635, 11.594], [7.956, 11.14, 6.537], [11.371, 10.228, 9.142], [14.094, 2.857, 9.425], [8.119, 13.437, 3.84], [14.186, 7.308, 8.575], [8.273, 9.416, 3.673], [4.192, 13.957, 12.929], [4.43, 6.054, 7.349], [11.549, 1.674, 2.713], [14.515, 1.553, 5.582], [10.227, 7.711, 6.531], [11.618, 12.795, 5.724], [10.452, 11.429, 2.149], [4.333, 2.76, 10.464], [6.474, 4.924, 1.04], [13.223, 12.093, 0.016], [7.949, 2.761, 4.091], [2.256, 0.153, 8.781], [6.914, 6.834, 4.178], [3.415, 3.324, 3.899], [10.084, 10.674, 12.706], [1.791, 4.102, 7.688], [1.839, 10.237, 2.452], [1.455, 14.406, 2.181], [4.772, 10.166, 5.384], [5.269, 6.713, 11.752], [7.565, 0.871, 0.479], [0.909, 0.338, 12.475], [4.168, 13.827, 5.213], [0.642, 3.529, 0.69]]}}, "structure_relaxed_by_dft": {"cubic_cell_side_angstrom": 14.599, "positions_angstrom": {"Ge": [[6.578, 12.67, 13.935], [9.122, 3.456, 1.74], [6.245, 0.69, 2.589], [8.371, 11.335, 10.718], [4.017, 11.547, 11.372], [1.235, 8.077, 10.791], [6.31, 0.307, 7.22], [0.156, 7.155, 3.299], [3.666, 12.973, 7.682], [11.882, 9.167, 1.649], [2.491, 1.444, 14.42], [10.146, 7.382, 1.322], [3.28, 5.475, 13.113], [13.611, 14.151, 4.057], [6.304, 2.9, 13.928], [13.895, 9.916, 7.958], [2.651, 10.641, 7.563], [13.178, 1.121, 11.52], [7.526, 6.158, 13.443], [14.5, 13.9, 7.661], [5.946, 8.214, 6.287], [1.124, 8.108, 1.198], [9.851, 0.101, 4.624], [14.322, 14.25, 0.31], [0.714, 10.031, 5.799], [6.164, 4.713, 10.374], [3.967, 3.072, 13.089], [8.613, 11.089, 0.162], [1.861, 4.795, 4.968], [10.749, 13.292, 13.033], [13.603, 8.244, 14.559], [12.182, 1.818, 7.529], [10.826, 7.245, 9.174], [13.105, 1.765, 0.786], [4.401, 9.354, 2.794], [5.542, 4.123, 4.92], [8.927, 5.478, 5.553], [0.158, 11.41, 12.442], [10.35, 0.032, 9.296], [7.656, 5.602, 8.386], [10.397, 12.459, 7.851], [8.029, 8.994, 7.448], [2.824, 1.805, 6.457], [2.975, 12.171, 0.367]], "Te": [[11.709, 4.421, 6.835], [11.571, 2.169, 13.279], [2.602, 10.072, 13.159], [14.009, 4.741, 4.022], [8.538, 14.017, 11.35], [5.764, 13.297, 9.237], [10.1, 4.47, 9.203], [13.48, 8.999, 12.064], [4.323, 9.393, 9.214], [3.16, 6.47, 0.936], [0.828, 11.463, 9.456], [8.814, 0.924, 7.045], [10.496, 6.273, 13.572], [8.156, 7.938, 9.874], [8.003, 3.753, 12.078], [12.918, 8.869, 4.064], [12.45, 13.262, 10.895], [10.409, 5.478, 3.161], [6.323, 10.445, 12.323], [13.065, 5.673, 14.532], [0.996, 12.697, 5.432], [5.267, 11.899, 1.662], [7.794, 8.574, 0.962], [5.352, 2.752, 7.359], [2.305, 7.379, 4.802], [1.278, 5.482, 11.521], [8.223, 11.478, 6.651], [11.483, 10.325, 9.02], [13.783, 2.659, 9.536], [7.916, 13.309, 3.473], [14.389, 7.422, 8.569], [8.428, 9.367, 3.632], [4.127, 13.851, 12.988], [4.371, 6.882, 7.872], [11.361, 1.632, 2.828], [14.269, 1.512, 5.766], [10.167, 7.738, 6.493], [11.557, 12.72, 5.399], [10.364, 11.372, 2.146], [4.36, 2.81, 10.542], [6.557, 4.908, 1.016], [13.287, 11.936, 0.186], [7.66, 2.64, 3.949], [2.187, 0.291, 8.751], [6.81, 6.89, 4.21], [3.441, 3.125, 3.599], [10.182, 10.554, 12.697], [1.933, 4.208, 7.473], [1.868, 10.361, 2.427], [1.724, 14.21, 1.98], [4.841, 10.368, 5.3], [5.258, 6.767, 11.879], [7.681, 0.908, 0.31], [0.909, 0.255, 12.547], [4.689, 13.932, 5.421], [0.723, 3.226, 0.851]]}}, "structure_as_vasp_had_left_it": {"cubic_cell_side_angstrom": 14.603, "positions_angstrom": {"Ge": [[6.565, 12.702, 13.904], [9.099, 3.469, 1.748], [6.219, 0.693, 2.606], [8.395, 11.342, 10.718], [4.023, 11.507, 11.363], [1.192, 8.012, 10.713], [6.297, 0.316, 7.218], [0.164, 7.157, 3.289], [3.659, 12.956, 7.679], [11.896, 9.175, 1.635], [2.462, 1.475, 14.421], [10.146, 7.398, 1.314], [3.26, 5.475, 13.113], [13.571, 14.2, 4.035], [6.326, 2.901, 13.939], [13.862, 9.877, 7.929], [2.658, 10.617, 7.529], [13.176, 1.143, 11.543], [7.533, 6.168, 13.43], [14.489, 13.875, 7.65], [5.965, 8.227, 6.279], [1.139, 8.126, 1.189], [9.838, 0.111, 4.642], [14.361, 14.252, 0.343], [0.693, 10.019, 5.764], [6.158, 4.7, 10.37], [3.987, 3.075, 13.114], [8.619, 11.123, 0.156], [1.838, 4.802, 5.008], [10.765, 13.31, 13.039], [13.618, 8.237, 14.551], [12.192, 1.809, 7.561], [10.872, 7.28, 9.186], [13.12, 1.755, 0.815], [4.433, 9.381, 2.766], [5.524, 4.153, 4.953], [8.944, 5.479, 5.558], [0.234, 11.382, 12.444], [10.355, 0.053, 9.313], [7.685, 5.603, 8.393], [10.385, 12.484, 7.854], [8.042, 8.996, 7.461], [2.806, 1.803, 6.475], [2.96, 12.149, 0.355]], "Te": [[11.71, 4.404, 6.826], [11.562, 2.156, 13.324], [2.639, 9.988, 13.138], [14.001, 4.745, 4.025], [8.542, 14.028, 11.374], [5.772, 13.286, 9.226], [10.138, 4.492, 9.225], [13.498, 9.002, 12.053], [4.339, 9.388, 9.193], [3.162, 6.463, 0.945], [0.82, 11.396, 9.437], [8.805, 0.946, 7.06], [10.494, 6.295, 13.558], [8.146, 7.939, 9.887], [8.013, 3.748, 12.073], [12.916, 8.861, 4.065], [12.467, 13.284, 10.894], [10.419, 5.481, 3.152], [6.346, 10.441, 12.32], [13.062, 5.664, 14.531], [0.975, 12.688, 5.402], [5.275, 11.921, 1.642], [7.794, 8.601, 0.954], [5.335, 2.756, 7.387], [2.3, 7.382, 4.817], [1.24, 5.427, 11.536], [8.22, 11.479, 6.638], [11.476, 10.352, 9.031], [13.801, 2.677, 9.554], [7.908, 13.321, 3.484], [14.232, 7.35, 8.541], [8.456, 9.39, 3.628], [4.12, 13.845, 12.955], [4.395, 6.867, 7.849], [11.365, 1.615, 2.861], [14.276, 1.509, 5.782], [10.19, 7.747, 6.502], [11.554, 12.733, 5.405], [10.384, 11.388, 2.142], [4.358, 2.779, 10.563], [6.574, 4.918, 1.021], [13.359, 11.922, 0.205], [7.635, 2.659, 3.964], [2.171, 0.256, 8.767], [6.831, 6.908, 4.2], [3.424, 3.136, 3.634], [10.205, 10.56, 12.701], [1.904, 4.206, 7.514], [1.878, 10.381, 2.443], [1.799, 14.294, 1.982], [4.856, 10.386, 5.288], [5.242, 6.763, 11.87], [7.676, 0.894, 0.328], [0.91, 0.264, 12.554], [4.665, 13.948, 5.418], [0.712, 3.262, 0.86]]}}, "electronic_dielectric_constant": null, "notes_on_the_results": {"why_null": "Values of refractive_index that aren't known to be sound are left out. Values of youngs_modulus_gpa, bulk_modulus_gpa and shear_modulus_gpa that aren't known to be sound are left out."}, "run_times": ["melt and quench on a learned NEP in LAMMPS, and an anneal on PET-MAD-S 1.6, 6 runs (100 atoms): 686 to 1,038 s each on 4 vCPUs (Intel Xeon).", "r²SCAN+rVV10 relaxation in our DFT code, 6 runs (100 atoms): 76 to 229 s each on 8 vCPUs (AMD EPYC).", "r²SCAN optical spectrum and HSE06 levels in our DFT code, 6 runs (100 atoms): 137 to 371 s each on 16 vCPUs (AMD EPYC, Intel Xeon)."]}